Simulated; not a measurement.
{"title": "an adsorbed MoBr₃ taking Br from the terrace, and leaving as MoBr₄, on Mo(110) with 1 Br on the cell's terrace", "sort": "a metal adatom's uptake of a ligand, and its desorption", "process": "chemical etching, by neutral molecules or atoms in a vacuum, with no ions, light or solvent", "equation": "*MoBr₃ + *Br → MoBr₄(g)", "notation": "A star marks an atom or group that is bound to the metal, and (g) one molecule in the gas. The adatom is written with every ligand that touches it, whether or not that also touches the terrace.", "surface": "Mo(110), with one Mo adatom as *MoBr₃, and 1 further Br on the terrace in each cell (0.9 per nm²). A learned potential relaxed 240 arrangements, and DFT 3 of the lowest that have just those ligands on the adatom, a further Br near it and a whole terrace. The lowest that kept those ligands and the terrace in DFT began the search for paths. But the energies count from a form that r²SCAN+rVV10 puts about 0.20 eV lower. It came from a later check, which compared the minima that DFT had already met with any new ones that a learned potential proposed and DFT relaxed, with the further Br at any distance. Another may be lower still.", "series": [{"series": "A metal's adatom takes a ligand from the terrace and desorbs (the element that it takes: Br; the atoms of that element that it already has: 3; its other ligands, which are O atoms: 0; the atoms of that element on the cell's terrace: 1)", "what_changes": "the metal and its face", "here": "Mo on Mo(110)"}, {"series": "A metal's adatom takes a ligand from the terrace and desorbs (the metal and its face: Mo on Mo(110); the atoms of that element that it already has: 3; its other ligands, which are O atoms: 0; the atoms of that element on the cell's terrace: 1)", "what_changes": "the element that it takes", "here": "Br"}, {"series": "A metal's adatom takes a ligand from the terrace and desorbs (the metal and its face: Mo on Mo(110); the element that it takes: Br; its other ligands, which are O atoms: 0; the atoms of that element on the cell's terrace: 1)", "what_changes": "the atoms of that element that it already has", "here": 3}, {"series": "A metal's adatom takes a ligand from the terrace and desorbs (the metal and its face: Mo on Mo(110); the element that it takes: Br; the atoms of that element that it already has: 3; its other ligands, which are O atoms: 0)", "what_changes": "the atoms of that element on the cell's terrace", "here": 1}], "method": {"slab": "The slab was cut from the bulk crystal, with 4 atomic layers. The lowest 2 are held at the bulk's places. For this record DFT relaxed all but the 32 held atoms of the slab's 69 (Mo₆₅Br₄), in a periodic cell of 10.89 by 10.89 Å at 109° (1.12 nm²) that is 22.5 Å high.", "dft": "Plane-wave PAW DFT, with a cutoff of 510 eV (around which the plane waves fade out), a 3×3 mesh of k-points centred on Γ, Gaussian smearing of 0.2 eV and a dipole correction. Each gas is one molecule in a box, at the same cutoff. Structures were converged on r²SCAN+rVV10's own forces, to 0.03 eV/Å unless a doubt says otherwise, by our optimiser, in which a learned potential only chooses the next point. Each energy is then a single point with a search for lower electronic states, magnetic ones included. The values in rev-vdW-DF2 and RPBE are such single points on r²SCAN+rVV10's structures, and not those methods' own minima or saddles. RPBE has no dispersion term, so can put a state that dispersion binds, as it does a large adsorbed molecule, far too high.", "search": "Paths were searched with the potential PET-MAD (PET-MAD-S 1.6, learned from r²SCAN without spin), with D3(BJ) added. From 2 choices of reacting atoms it relaxed 240 poses with the bonds half made, tried to climb from 14 of them to saddles, and drove the bonds from 78 other starts, and found 0 paths. The choices were of these sorts: with Br pulled along the terrace; with Br pulled off the terrace. One of the lowest paths was then tried in DFT. A path, or another reaction altogether, may exist. Beside those counts, a second search from 29 new starts, with another learned potential, offered DFT one further path.", "zero_point_terms": "They are harmonic, from the vibrations of 8 atoms at and around the reacting bonds, with all the others held.", "warnings": "The optimiser's points go through the program's interface for dynamics, which can warn of a trajectory's energy whenever the search jumps to an unrelated structure. A real change of electronic state at a given structure shows against its single point, and is then listed as a doubt."}, "known_errors": ["This sort of step hasn't been checked against measurements. In a related check of 14 measured bonds of H, O, Cl and I atoms to metals, r²SCAN+rVV10 overbound by a mean 12% (28% in the four with a halogen), where RPBE erred by 5%.", "In 25 such steps whose site and path were searched again, from other seeds and harder, the barrier moved by a mean 0.09 eV (16%). It fell by 0.1 to 0.2 eV in four, and rose by 0.1 to 0.5 eV in six. ", "Energies are electronic ones, extrapolated to no smearing, with no zero-point, thermal or entropy terms and no spin–orbit coupling. They hold for this slab and coverage, and the slab's size wasn't varied for this case.", "The adatom stands for one that a step edge, an ion or earlier etching has supplied, and the cost of making it isn't included. Real metals often etch through a thicker reacted layer, or as dimers and trimers, which weren't calculated."], "doubts": ["The leaving molecule has an open shell, for which semilocal DFT without spin–orbit coupling is less sure. That bears only on the energies to the gas.", "Some of these results are doubtful; see the notes after them."], "reacting_bonds": {"mechanism_searched": "The adatom binds one more Br, which may also stay bound to the terrace. The path ends at the adsorbed MoBr₄, if that has a minimum, and the desorption is then given only as an energy.", "bonds_to_form": ["Mo65–Br69"], "bonds_free_to_break_or_stay": ["Mo59–Br69", "Mo60–Br69"]}, "outcome": "No path for this step was found, so the barrier is unknown. The search ended thus: “It reacted in another way first.” The product is the lowest that a separate search with the potential found, relaxed by DFT.", "values": [{"quantity": "barrier", "definition": "No path was found.", "eV": null}, {"quantity": "reaction energy", "definition": "The energy of the products apart less that of the surface before the step. It's negative where the step releases energy.", "eV": {"r²SCAN+rVV10": 7.01, "rev-vdW-DF2": 6.73, "RPBE": 4.42}, "agreement": "The slab's 2 methods with dispersion agree on the sign, and span 0.28 eV, or 4% of r²SCAN+rVV10's value. RPBE, without dispersion, has the same sign as r²SCAN+rVV10.", "zero_point_term_to_add_eV": {"r²SCAN+rVV10": -0.01}}, {"quantity": "reaction energy to the lowest adsorbed product found", "definition": "The energy of the lowest adsorbed product of a separate search, to which no path was calculated, less that of the surface before the step. In it the adatom is on 3 terrace atoms, and has Br at 2.66 Å (on 3 terrace atoms), Br at 2.74 Å (on 3 terrace atoms), Br at 2.75 Å (on 2 terrace atoms) and Br at 2.87 Å (on 3 terrace atoms).", "eV": {"r²SCAN+rVV10": 0.37, "rev-vdW-DF2": 0.34, "RPBE": 0.36}, "agreement": "The slab's 2 methods with dispersion agree on the sign, and span 0.03 eV, or 8% of r²SCAN+rVV10's value. RPBE, without dispersion, has the same sign as r²SCAN+rVV10."}, {"quantity": "desorption energy from the lowest adsorbed product found", "definition": "The energy of the products apart less that of this adsorbed product. No barrier to it was searched for.", "eV": {"r²SCAN+rVV10": 6.64, "rev-vdW-DF2": 6.39, "RPBE": 4.06}, "agreement": "The slab's 2 methods with dispersion agree on the sign, and span 0.25 eV, or 4% of r²SCAN+rVV10's value. RPBE, without dispersion, has the same sign as r²SCAN+rVV10."}], "states": {"about": "All of these are r²SCAN+rVV10's, unless a key names another method. An atom's number is its place in the cell, and a bonded neighbour is any atom within about 1.3 times the sum of the covalent radii, which at a saddle can be a mere contact. Energies count from the surface before the step, with any arriving gas far away. Atoms' moments are Hirshfeld's. Where a molecule has no bound empty level, its LUMO is a state of its box. A d band's centre is taken from 10 eV below the Fermi level to 5 eV above. The dipole is the whole cell's, and is positive where its positive end is on top.", "in_order": [{"state": "the surface before the step", "is": "a minimum", "energy_eV": 0.0, "lengths_Å": {"Mo65–Br69": 6.25, "Mo59–Br69": 2.73, "Mo60–Br69": 3.56}, "bonded_neighbours_Å": {"Mo59": "10 Mo at 2.61 to 3.16, Br69 2.73", "Mo60": "10 Mo at 2.63 to 3.14", "Mo65": "Mo54 2.45, Mo50 2.50, Mo49 2.58, Mo53 3.37, Br66 2.66, Br67 2.73, Br68 2.83", "Br69": "Mo63 2.66, Mo64 2.70, Mo59 2.73"}, "bader_charges_e": {"Mo59": 0.12, "Mo60": -0.02, "Mo65": 0.38, "Br69": -0.57}, "work_function_eV": 4.16, "d_band_centres_from_the_fermi_level_eV": {"Mo59": -0.45, "Mo60": -0.41, "Mo65": -0.46}, "dipole_e_Å": 0.41}, {"state": "the surface after the step", "is": "a minimum", "bonded_neighbours_Å": {"Mo59": "10 Mo at 2.65 to 3.14", "Mo60": "10 Mo at 2.65 to 3.14"}, "bader_charges_e": {"Mo59": -0.07, "Mo60": -0.07}, "work_function_eV": 4.74, "dipole_e_Å": 0.08}, {"state": "the leaving gas", "is": "a molecule of MoBr₄", "lengths_Å": {"Mo65–Br69": 2.38}, "bonded_neighbours_Å": {"Mo65": "Br66 2.38, Br67 2.38, Br68 2.38, Br69 2.38", "Br69": "Mo65 2.38"}, "bader_charges_e": {"Mo65": 1.58, "Br69": -0.4}, "moments_muB": {"molecule": 2.0, "Mo65": 1.56, "Br66": 0.11, "Br67": 0.11, "Br68": 0.11}, "homo_lumo_gap_eV": {"r²SCAN+rVV10": 1.77}}]}, "structures": {"about": "Positions in Å of the reacting groups and the atoms that hold them, with the vacuum along +z. The minima and saddles are r²SCAN+rVV10's. The slab is periodic in its plane, so two bonded atoms may be printed a cell apart.", "the surface before the step": "Mo49 3.56 5.15 12.67; Mo50 2.69 7.67 12.67; Mo51 1.77 10.30 12.64; Mo52 4.58 2.56 12.60; Mo53 6.35 5.08 12.60; Mo54 5.52 7.74 12.61; Mo55 4.54 10.28 12.61; Mo58 8.20 7.65 12.66; Mo59 7.22 10.30 12.56; Mo60 6.30 12.88 12.60; Mo63 10.04 10.23 12.64; Mo64 1.80 2.61 12.58; Mo65 4.20 6.86 14.49; Br66 4.93 4.34 14.90; Br67 3.17 9.36 14.86; Br68 6.83 7.79 15.03; Br69 8.67 11.23 14.69", "the surface after the step": "Mo49 -3.63 -5.13 12.59; Mo50 -4.54 -2.57 12.59; Mo51 5.44 0.00 12.59; Mo52 4.54 2.57 12.59; Mo53 -0.91 -5.14 12.59; Mo54 -1.81 -2.57 12.59; Mo55 -2.72 0.00 12.59; Mo58 0.91 -2.57 12.59; Mo59 0.00 0.00 12.59; Mo60 -0.91 2.57 12.59; Mo63 2.73 0.00 12.59; Mo64 1.81 2.57 12.58"}, "notes_on_the_results": {"doubts": ["Another form of this site rearranged as DFT relaxed it, and ended 0.84 eV below the one from which the first paths were sought."]}, "run_times": ["search for an adatom's site with the learned potential PET-MAD and D3(BJ), 2 runs (69 atoms): 611 to 670 s each on 16 vCPUs (AMD EPYC, Intel Xeon).", "r²SCAN+rVV10 relaxation, with the learned potential PET-MAD choosing the steps, 9 runs (64 to 69 atoms): 87 to 527 s each on 16 vCPUs (AMD EPYC, AMD EPYC 9755, Intel Xeon).", "r²SCAN+rVV10 single point, with a search for lower electronic states, 9 runs (64 to 69 atoms): 480 to 1,681 s each on 16 vCPUs (AMD EPYC, AMD EPYC 9755, Intel Xeon).", "r²SCAN+rVV10 relaxations of a molecule in the DFT code, from several shapes and spins (5 atoms): 705 s on 8 vCPUs (AMD EPYC).", "search for the step's paths with the learned potential PET-MAD and D3(BJ), 2 runs (69 atoms): 1,503 to 4,936 s each on 16 vCPUs (AMD EPYC).", "starts for a second search with the learned potential PET-MAD and D3(BJ), 2 runs (69 atoms): 230 to 231 s each on 8 vCPUs (AMD EPYC, Intel Xeon).", "searches for saddles and their ends with a learned potential, and not DFT, 2 runs (69 atoms): 7 to 64 s each on one shared H100.", "single points on a second search's paths with the learned potential PET-MAD and D3(BJ), 2 runs (69 atoms): 52 to 74 s each on 4 vCPUs (AMD EPYC).", "r²SCAN+rVV10 search for saddles and their ends in the DFT code, with the learned potential PET-MAD choosing the steps, 2 runs (69 atoms): 7,211 to 35,299 s each on 16 vCPUs (AMD EPYC, Intel Xeon).", "search for the lowest product with the learned potential PET-MAD and D3(BJ) (69 atoms): 63 s on 16 vCPUs (AMD EPYC).", "r²SCAN+rVV10 relaxation of a molecule in the DFT code, with the learned potential PET-MAD choosing the steps, 2 runs (5 atoms): 56 to 79 s each on 16 vCPUs (AMD EPYC, Intel Xeon).", "r²SCAN+rVV10 single point of a molecule in the DFT code, with a search for lower electronic states, 2 runs (5 atoms): 26 to 41 s each on 16 vCPUs (AMD EPYC, Intel Xeon).", "rev-vdW-DF2 single point of a molecule in the DFT code, with a search for lower electronic states (5 atoms): 26 s on 16 vCPUs (Intel Xeon).", "RPBE single point of a molecule in the DFT code, with a search for lower electronic states (5 atoms): 16 s on 16 vCPUs (AMD EPYC 9755).", "rev-vdW-DF2 single point, with a search for lower electronic states, 3 runs (64 to 69 atoms): 479 to 739 s each on 16 vCPUs (AMD EPYC, AMD EPYC 9755, Intel Xeon).", "RPBE single point, with a search for lower electronic states, 3 runs (64 to 69 atoms): 389 to 577 s each on 16 vCPUs (AMD EPYC, AMD EPYC 9755, Intel Xeon).", "r²SCAN+rVV10 force constants by finite differences in the DFT code, 3 runs (5 to 69 atoms): 105 to 2,522 s each on 16 vCPUs (AMD EPYC, AMD EPYC 9755)."]}